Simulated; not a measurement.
{"formula": "MgSn4Te5", "space_group": "R-3m", "property": "electronic permittivity and Born charges", "method": {"name": "HSE06 perturbation theory, with the ions held, on the structure from r²SCAN+rVV10", "program": "dft", "known_error": "In our tests of HSE06 on 19 crystals without moments, the electronic permittivity was typically 2% from the measured one, and at worst 35% too low."}, "notes": ["HSE06, or a U, can also open a gap in a crystal that is really a metal, and an insulator's response then doesn't apply to it.", "The structure's stability wasn't tested in HSE06.", "The remaining notes are on the crystal's structure and ground state.", "The ground state's two gaps alone don't show whether spin–orbit coupling has inverted the bands."], "caution": "Some of these results are doubtful; see the notes after them.", "values": {"electronic_permittivity": null, "refractive_index": null, "principal_refractive_indices": null, "birefringence": null, "reflectance_below_the_gap": null, "electronic_polarisability_Å3_per_formula_unit": null, "electronic_permittivity_tensor": null, "born_charges_e": null}, "structure": {"cell": {"a": 4.434, "c": 54.104}, "sites": [["Mg", "3a", 0, 0, 0], ["Sn", "6c", 0, 0, 0.2007], ["Sn", "6c", 0, 0, 0.3981], ["Te", "3b", 0, 0, 0.5], ["Te", "6c", 0, 0, 0.0985], ["Te", "6c", 0, 0, 0.3037]], "relaxed_in": "r²SCAN+rVV10", "starting_structure": "a calculated one from the Alexandria database"}, "ground_state": {"method": "r²SCAN+rVV10", "program": "dft", "energy_above_hull_meV_per_atom": 26, "magnetic_order": "none"}, "notes_on_the_results": {"notes": ["The numbers that follow are only as calculated, and are too unsure to count as results. The response to a field didn't converge with the k-points of our usual mesh, and no finer one was run.", "Electronic permittivity ε∞, with the ions held: 25.56 in the plane of a and b and 23.81 along c, with a mean of 24.98. Well below the gap and above the vibrations, the mean gives a refractive index of 4.998, and the birefringence is 0.176, with the lower index for a field along c.", "Born charges in e, as means over directions: Mg +5.10 (principal values +4.20, +4.20 and +6.90), Sn1 +6.07 (principal values +4.30, +6.95 and +6.95), Sn2 +5.51 (principal values +4.35, +6.09 and +6.09), Te1 −5.88 (principal values −6.66, −6.66 and −4.33), Te2 −5.56 (principal values −6.21, −6.21 and −4.25), Te3 −5.63.", "The crystal has no gap in r²SCAN+rVV10, and a separate run found one of 0.21 eV in HSE06. Band gap in HSE06, with spin–orbit coupling: 0.10 eV, against 0.21 eV without it. With it the least direct gap is 0.17 eV.", "Where the gap without exact exchange is narrow or closed, as it is here, HSE06's electronic permittivity can be far off.", "The remaining notes are on the crystal's structure and ground state.", "The ground state's bands, in r²SCAN+rVV10, touch or overlap only slightly, and that functional can close a real gap."]}, "run_times": {"this_property": ["HSE06 single point (10 atoms, 25 k-points): 14 s on 16 vCPUs (AMD EPYC).", "HSE06 DFPT permittivity and Born charges with their ground state (10 atoms, 25 k-points): 11 min on 32 vCPUs (Intel Xeon).", "Together these used 6.1 vCPU-hours."]}}